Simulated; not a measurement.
{"formula": "Li2ZnF4", "space_group": "C2/m", "property": "electric field gradients and quadrupole couplings", "method": {"name": "r²SCAN", "program": "dft", "known_error": "In our tests on 74 crystals, 83 quadrupole couplings of various elements lay typically 10% from the measured ones, and within 25% four times in five, though small ones can be far off."}, "notes": ["The gradients are for atoms at rest. Vzz is the tensor's principal value of largest size. A coupling is the size of eQVzz/h, for the isotope's tabulated quadrupole moment Q (Stone, IAEA, INDC(NDS)-0833, 2021). A site's number counts its element's sites in the structure's order.", "The remaining notes are on the crystal's structure and ground state.", "The gap of a halide in r²SCAN is typically 25 to 35% too narrow, by our tests."], "caution": "Some of these results are doubtful; see the notes after them.", "values": {"sites": {"Li": {"Vzz_1e21_V_per_m2": 0.09, "asymmetry": 0.89, "isotope": "7Li", "quadrupole_coupling_size_MHz": 0.087, "highest_NQR_line_MHz": 0.049}, "Zn": {"Vzz_1e21_V_per_m2": 3.17, "asymmetry": 0.47, "Vzz_axis": "at 81° to its shortest bond (to F)", "isotope": "67Zn", "quadrupole_coupling_size_MHz": 9.36, "highest_NQR_line_MHz": 2.7}, "F1": {"Vzz_1e21_V_per_m2": 4.71, "asymmetry": 0.06}, "F2": {"Vzz_1e21_V_per_m2": -5.44, "asymmetry": 0.54}}}, "structure": {"cell": {"a": 10.639, "b": 3.148, "c": 4.928, "beta": 106.27}, "sites": [["Li", "4i", 0.3456, 0, 0.4589], ["Zn", "2a", 0, 0, 0], ["F", "4i", 0.157, 0, 0.338], ["F", "4i", 0.4336, 0, 0.1902]], "relaxed_in": "r²SCAN", "starting_structure": "a calculated one from the Alexandria database"}, "ground_state": {"method": "r²SCAN", "program": "dft", "energy_above_hull_meV_per_atom": 26, "magnetic_order": "none"}, "notes_on_the_results": {"notes": ["Where the asymmetry is near 1, Vzz's sign and axis say little.", "The remaining notes are on the crystal's structure and ground state.", "Learned potentials relaxed some other structures of this formula and put them higher, and DFT didn't calculate them, so one may still be lower."]}, "run_times": {"this_property": ["r²SCAN single point with electric field gradients (7 atoms, 512 k-points): 16 s on 4 vCPUs (Intel Xeon)."]}}